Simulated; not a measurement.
{"formula": "ZnMn2O4", "space_group": "I4_1/amd", "property": "band gap", "method": {"name": "HSE06, without phonons or spin–orbit coupling", "program": "dft", "known_error": "In our tests on 44 magnetic insulators of 3d metals, HSE06 missed the measured gap, mostly an edge of absorption, by 0.7 eV on average, and was usually too wide."}, "notes": ["HSE06's band edges were sought on its k-mesh, at points where the ground state's bands lie at or near their edges, and where its own levels pointed to a narrower gap. So a place that symmetry doesn't fix is usually taken from those bands, and is only rough.", "Excitations within a partly filled d shell can absorb light far below this gap.", "Coordinates of k are in the reciprocal axes of the conventional cell.", "The remaining notes are on the crystal's structure and ground state.", "r²SCAN+U can choose the wrong magnetic order, or give one to a crystal that really has none."], "caution": "The crystal's structure or ground state is in some doubt; see the notes after the results.", "structure": {"origin_choice": 2, "cell": {"a": 5.721, "c": 9.265}, "sites": [["Zn", "4a", 0, 0.75, 0.125], ["Mn", "8d", 0, 0, 0.5], ["O", "16h", 0, 0.0237, 0.2546]], "relaxed_in": "r²SCAN+U (U = 1.7 eV on Mn)", "starting_structure": "a measured one from the Crystallography Open Database"}, "values": {"band_gap_eV": 2.93, "gap_type": "indirect", "valence_top_at": "near k = (0.35, 0.31, 0.43)", "conduction_bottom_at": "near k = (0.5, 0.5, 0.29)", "least_direct_gap_eV": 3.02, "least_direct_gap_at": "near k = (0.48, 0.48, 0.55)", "sizes_of_the_largest_moments_within_atomic_spheres_μB": {"Mn": 3.33}}, "measured": ["Measured: band gap 1.7 eV (spinel, p-type)."], "ground_state": {"method": "r²SCAN+U", "program": "dft", "energy_above_hull_meV_per_atom": 0, "band_gap_eV": 1.48, "magnetic_order": "antiferromagnetic"}, "notes_on_the_results": {"notes": ["The remaining notes are on the crystal's structure and ground state.", "In its magnetic order, a distortion strains the crystal by up to 0.4%, which is averaged out in the structure that is given."]}, "run_times": {"this_property": ["HSE06 single point with band energies (14 atoms, 4×4×4 k-mesh, bands at 5 k-points, spin-polarised): 97 s on 16 vCPUs (AMD EPYC)."]}}